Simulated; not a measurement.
{"formula": "Eu2B5O9(OH)·H2O", "space_group": "P1", "property": "electric field gradients and quadrupole couplings", "method": {"name": "r²SCAN", "program": "dft", "known_error": "In our tests on 74 crystals, none a known magnet or with a U, 83 quadrupole couplings lay typically 10% from the measured ones, but small ones can be far off, and in four salts with nearly degenerate d orbitals Fe's Mössbauer splittings were mostly 1.6 to 3 times too large."}, "notes": ["The gradients are for atoms at rest. Vzz is the tensor's principal value of largest size. A coupling is the size of eQVzz/h, for the isotope's tabulated quadrupole moment Q (Stone, IAEA, INDC(NDS)-0833, 2021). A site's number counts its element's sites in the structure's order.", "Spin–orbit coupling is left out, which can move the gradients at and beside Eu. In our tests it moved some heavy elements' by next to nothing, and Bi's in Bi₂Se₃ by over half.", "We haven't compared a gradient at Eu with measurement, so the known error doesn't cover it.", "The gradients are those of the magnetic state, whose order, uneven filling of the orbitals or slight distortion can give a site a gradient or an asymmetry that the structure's symmetry forbids. Where it makes a site's atoms differ, the largest is given. An NQR line leaves out the hyperfine field of that order, which would split it.", "Our tests had no ²H. Where water or a CH₃, NH₃ or NH₄ group turns, a measured coupling is an average, and can be far smaller.", "The remaining notes are on the crystal's structure and ground state.", "r²SCAN can make the volume of a compound of divalent Eu 5% too small.", "r²SCAN puts europium's filled 4f states too high, so the real gap may be much wider than r²SCAN's.", "r²SCAN can choose the wrong magnetic order, or give one to a crystal that really has none."], "caution": "Some of these results are doubtful; see the notes after them.", "values": {"sites": {"Eu1": {"Vzz_1e21_V_per_m2": -7.92, "asymmetry": 0.28, "isotope": "151Eu", "quadrupole_coupling_size_MHz": 173, "highest_NQR_line_MHz": 51.1}, "Eu2": {"Vzz_1e21_V_per_m2": -10.2, "asymmetry": 0.5, "isotope": "151Eu", "quadrupole_coupling_size_MHz": 222, "highest_NQR_line_MHz": 63.7}, "H1": {"Vzz_1e21_V_per_m2": 1.39, "asymmetry": 0.26, "isotope": "2H", "quadrupole_coupling_size_MHz": 0.096, "highest_NQR_line_MHz": 0.078}, "H2": {"Vzz_1e21_V_per_m2": 4.36, "asymmetry": 0.02, "isotope": "2H", "quadrupole_coupling_size_MHz": 0.301, "highest_NQR_line_MHz": 0.228}, "H3": {"Vzz_1e21_V_per_m2": 4.04, "asymmetry": 0.08, "isotope": "2H", "quadrupole_coupling_size_MHz": 0.279, "highest_NQR_line_MHz": 0.215}, "B1": {"Vzz_1e21_V_per_m2": 0.44, "asymmetry": 0.89, "Vzz_axis": "towards a neighbouring O", "isotope": "11B", "quadrupole_coupling_size_MHz": 0.43, "highest_NQR_line_MHz": 0.242}, "B2": {"Vzz_1e21_V_per_m2": 2.51, "asymmetry": 0.11, "Vzz_axis": "at 88° to its shortest bond (to O)", "isotope": "11B", "quadrupole_coupling_size_MHz": 2.46, "highest_NQR_line_MHz": 1.23}, "B3": {"Vzz_1e21_V_per_m2": -0.61, "asymmetry": 0.32, "Vzz_axis": "at 32° to its shortest bond (to O)", "isotope": "11B", "quadrupole_coupling_size_MHz": 0.596, "highest_NQR_line_MHz": 0.303}, "B4": {"Vzz_1e21_V_per_m2": 2.5, "asymmetry": 0.11, "Vzz_axis": "at 88° to its shortest bond (to O)", "isotope": "11B", "quadrupole_coupling_size_MHz": 2.46, "highest_NQR_line_MHz": 1.23}, "B5": {"Vzz_1e21_V_per_m2": -0.38, "asymmetry": 0.93, "Vzz_axis": "at 25° to its shortest bond (to O)", "isotope": "11B", "quadrupole_coupling_size_MHz": 0.373, "highest_NQR_line_MHz": 0.212}, "O1": {"Vzz_1e21_V_per_m2": 9.52, "asymmetry": 0.37, "isotope": "17O", "quadrupole_coupling_size_MHz": 5.9, "highest_NQR_line_MHz": 1.72}, "O2": {"Vzz_1e21_V_per_m2": 12.5, "asymmetry": 0.22, "isotope": "17O", "quadrupole_coupling_size_MHz": 7.72, "highest_NQR_line_MHz": 2.29}, "O3": {"Vzz_1e21_V_per_m2": 8.5, "asymmetry": 0.74, "isotope": "17O", "quadrupole_coupling_size_MHz": 5.26, "highest_NQR_line_MHz": 1.45}, "O4": {"Vzz_1e21_V_per_m2": 7.61, "asymmetry": 0.2, "isotope": "17O", "quadrupole_coupling_size_MHz": 4.71, "highest_NQR_line_MHz": 1.4}, "O5": {"Vzz_1e21_V_per_m2": 8.0, "asymmetry": 0.13, "isotope": "17O", "quadrupole_coupling_size_MHz": 4.95, "highest_NQR_line_MHz": 1.48}, "O6": {"Vzz_1e21_V_per_m2": 7.92, "asymmetry": 0.05, "isotope": "17O", "quadrupole_coupling_size_MHz": 4.9, "highest_NQR_line_MHz": 1.47}, "O7": {"Vzz_1e21_V_per_m2": 7.94, "asymmetry": 0.08, "isotope": "17O", "quadrupole_coupling_size_MHz": 4.91, "highest_NQR_line_MHz": 1.47}, "O8": {"Vzz_1e21_V_per_m2": 8.14, "asymmetry": 0.18, "isotope": "17O", "quadrupole_coupling_size_MHz": 5.04, "highest_NQR_line_MHz": 1.5}, "O9": {"Vzz_1e21_V_per_m2": 7.65, "asymmetry": 0.25, "isotope": "17O", "quadrupole_coupling_size_MHz": 4.73, "highest_NQR_line_MHz": 1.4}, "O10": {"Vzz_1e21_V_per_m2": 8.49, "asymmetry": 0.76, "isotope": "17O", "quadrupole_coupling_size_MHz": 5.25, "highest_NQR_line_MHz": 1.45}, "O11": {"Vzz_1e21_V_per_m2": 11.8, "asymmetry": 0.89, "isotope": "17O", "quadrupole_coupling_size_MHz": 7.29, "highest_NQR_line_MHz": 1.96}}}, "structure": {"cell": {"a": 6.382, "b": 6.495, "c": 6.518, "alpha": 76.21, "beta": 60.87, "gamma": 61.37}, "sites": [["Eu", "1a", 0, 0, 0], ["Eu", "1a", 0.1779, 0.3902, 0.4174], ["H", "1a", 0.0551, 0.9184, 0.482], ["H", "1a", 0.3679, 0.8808, 0.5023], ["H", "1a", 0.7849, 0.9036, 0.5413], ["B", "1a", 0.3381, 0.3454, 0.9241], ["B", "1a", 0.5766, 0.4388, 0.5127], ["B", "1a", 0.5856, 0.5852, 0.8292], ["B", "1a", 0.5914, 0.9035, 0.9786], ["B", "1a", 0.8282, 0.4929, 0.0716], ["O", "1a", 0.0825, 0.3414, 0.0751], ["O", "1a", 0.1851, 0.996, 0.5615], ["O", "1a", 0.3483, 0.5463, 0.9753], ["O", "1a", 0.4113, 0.3394, 0.6737], ["O", "1a", 0.5031, 0.8384, 0.8621], ["O", "1a", 0.5341, 0.1324, 0.9942], ["O", "1a", 0.6295, 0.4256, 0.2851], ["O", "1a", 0.6716, 0.5498, 0.5765], ["O", "1a", 0.7572, 0.744, 0.0756], ["O", "1a", 0.8202, 0.4409, 0.87], ["O", "1a", 0.9676, 0.8568, 0.4243]], "relaxed_in": "r²SCAN", "starting_structure": "a guess, made by putting other elements into another crystal's structure, and relaxing or resizing it with learned potentials"}, "ground_state": {"method": "r²SCAN", "program": "dft", "energy_above_hull_meV_per_atom": 7, "magnetic_order": "ferromagnetic", "kind_of_order_is_decided_in_this_method": false}, "notes_on_the_results": {"notes": ["By Löwdin's projections, B2's p orbital along the axis of Vzz holds 0.53 electrons, and the two across it 0.62 each on average; B3's p orbital along the axis of Vzz holds 0.61 electrons, and the two across it 0.57 each on average; B4's p orbital along the axis of Vzz holds 0.53 electrons, and the two across it 0.62 each on average. These counts move charge from anions to cations, so they compare only between sites with like neighbours, and to about 0.03 electron. In our tests an imbalance of under 0.2 electron followed the gradient poorly.", "Where the asymmetry is near 1, Vzz's sign and axis say little.", "The remaining notes are on the crystal's structure and ground state.", "Going by its formulas, the lowest mixture of competing phases holds more trivalent Eu than the crystal does. r²SCAN binds that ion too weakly, and so puts the crystal too low against that mixture.", "The magnetic order is undecided, since the lowest states are too close to rank with confidence.", "The gap depends on the order: in r²SCAN and on the same k-points, another state, with opposed spins and no net moment, has a gap that is 0.09 eV wider."]}, "run_times": {"this_property": ["r²SCAN single point with electric field gradients (21 atoms, 216 k-points, spin-polarised): 79 s on 16 vCPUs (Intel Xeon).", "r²SCAN single point (21 atoms, 216 k-points, spin-polarised): 3.0 min on 16 vCPUs (Intel Xeon).", "Together these used 70 vCPU-minutes."]}}